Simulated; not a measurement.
{"formula": "NiRhCuZn", "space_group": "F-43m", "property": "magnetic ordering temperature, exchange couplings and magnons", "method": {"name": "r²SCAN linear response, with a classical Monte Carlo", "program": "The DFT code and UppASD 6.0.2"}, "notes": ["The spins are turned slightly, with all the electrons free to relax, and the energy is mapped on E = −Σ J e·e over pairs of unit vectors, so a positive J favours parallel spins.", "The Curie–Weiss temperature is much rougher than an ordering temperature, and can have the wrong sign where couplings compete.", "A coupling's neighbours are the number of such pairs that an atom of its first site has, on average.", "The remaining notes are on the crystal's structure and ground state.", "r²SCAN can give a metal moments that are too large, or that the real one lacks, and can choose the wrong order."], "caution": "Some of these results are doubtful; see the notes after them.", "values": {"curie_temperature_K": 127, "mean_field_temperature_K": 154, "curie_weiss_temperature_K": 154, "model_keeps_the_order": true, "magnon_bandwidth_meV": 159, "spin_wave_stiffness_meV_Å2": 411, "exchange_stiffness_pJ_per_m": 2.1, "mean_spins_with_what_they_induce_μB": {"Ni": 0.64}, "chief_couplings": [{"pair": "Ni–Ni", "distance_Å": 4.11, "neighbours": 12, "J_meV": 2.96}, {"pair": "Ni–Ni", "distance_Å": 5.81, "neighbours": 6, "J_meV": 0.43}, {"pair": "Ni–Ni", "distance_Å": 7.11, "neighbours": 24, "J_meV": 0.06}, {"pair": "Ni–Ni", "distance_Å": 11.62, "neighbours": 6, "J_meV": -0.19}]}, "structure": {"cell": {"a": 5.808}, "sites": [["Ni", "4a", 0, 0, 0], ["Rh", "4b", 0.5, 0.5, 0.5], ["Cu", "4c", 0.25, 0.25, 0.25], ["Zn", "4d", 0.75, 0.75, 0.75]], "relaxed_in": "r²SCAN", "starting_structure": "a calculated one from the Alexandria database"}, "ground_state": {"method": "r²SCAN", "program": "dft", "energy_above_hull_meV_per_atom": 102, "magnetic_order": "ferromagnetic"}, "notes_on_the_results": {"notes": ["In this calculation it is a metal. The moment on Rh (0.20 μB) counts as induced, and not as a spin. Induced moments are by Hirshfeld's partitioning.", "All of one atom's couplings add up to: Ni +39.9 meV. The model fades them out between 12 and 24 Å, and each sum is of the faded ones, though the chief couplings are given whole.", "In the model this order is stable against every small turn, so no spiral, canting or other order lies lower.", "Moments this small change their size as they turn, which the model leaves out, so the temperatures may be wrong by a factor of two or more.", "The magnons are from linear spin-wave theory without anisotropy. The higher magnons would be broadened by the electrons' spin flips. The model holds these small moments at a fixed size, so its magnons may be far off.", "The response is on a k-mesh of 1,728 points, with a smearing of 0.1 eV.", "A metal's distant couplings converge slowly. In our test on 142 metals of up to 16 atoms, by the force theorem, a k-mesh 1.5 times as fine, with the couplings faded out by 36 Å, changed the mean-field temperature by a median 1%. It changed those stiffnesses and magnon speeds that we would give as values by a median 3%, and one in ten by over 14%, and it reversed the order's stability against small turns in 9 of the metals."]}, "run_times": {"this_property": ["r²SCAN single point (4 atoms, 7×7×7 k-mesh, spin-polarised, light settings): 5 s on 4 vCPUs (AMD EPYC).", "r²SCAN single point with exchange couplings (4 atoms, 12×12×12 k-mesh, spin-polarised): 3.7 min on 4 vCPUs (Intel Xeon).", "UppASD, classical Heisenberg Monte Carlo temperature scan with the model's ground state and spin waves (1 spin and 602 couplings per cell, supercells of some thousands of spins): 3.3 min on 4 vCPUs (AMD EPYC).", "Together these used 28 vCPU-minutes."]}}